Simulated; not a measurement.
{"formula": "Ni2GaO4", "space_group": "Fd-3m", "property": "surface energy and work function", "of": {"face": "(1 0 0)", "terminations": ["Ga, with Ni2O4 at 1.02 Å beneath it as cut", "Ni2O4, with Ga at 1.02 Å beneath it as cut"]}, "method": {"name": "r²SCAN on a slab", "program": "dft", "known_error": "In our r²SCAN tests on four faces of Fe and Ni, work functions were 0.25 to 1.0 eV too low, and Fe's mean surface energy matched measurement; other magnets' are untested."}, "notes": ["The slab was started in the crystal's magnetic order, and no other was tried at the face.", "The surface stress is rough: in our test on one face of a metal, it went from 0.8 to 1.9 N/m with the mesh and the thickness.", "The moments are sizes, for each element's outermost atoms, however deep those lie. Each is within a sphere whose radius is about 0.4 of its atom's shortest bond, so a change in that bond at the face changes the value by that alone.", "The cut breaks 11.9 Ni–O (1.99 Å) and 6.0 Ga–O (1.87 Å) bonds per nm², for the two new faces together.", "The slab's two sides differ, so its energy and stress are their means, and any pair of numbers is in the order of the terminations.", "The slab's atoms weren't shaken in DFT, so any distortion that orders the orbitals at the face may have been missed. In our tests with a U on six faces whose ions have a choice of orbitals, shaking lowered two surface energies, by 12 and 23%.", "The slab is bare and stoichiometric. A learned potential (PET-OMat) chose its cut and starting positions, from which r²SCAN relaxed it, with its middle held. A reconstruction may have been missed, and no other thickness was tried.", "The remaining notes are on the crystal's structure and ground state.", "Without a U, r²SCAN can turn an insulating oxide or halide with moments into a metal.", "r²SCAN can give a metal moments that are too large, or that the real one lacks, and can choose the wrong order."], "caution": "Some of these results are doubtful; see the notes after them.", "values": {"mean_surface_energy_J_per_m2": 1.32, "work_function_eV": [5.52, 5.61], "mean_tensile_surface_stress_averaged_over_directions_N_per_m": -0.4, "outer_atoms_move_out_from_slab_middle_A": [{"Ga": -1.17}, {"O": -0.15, "Ni": -0.18}], "moment_within_spheres_of_topmost_atoms_μB": [{"Ni": 1.27}, {"Ni": 0.88}], "their_moment_within_spheres_in_the_crystal_μB": [{"Ni": 1.33}, {"Ni": 1.33}]}, "structure": {"origin_choice": 2, "cell": {"a": 8.191}, "sites": [["Ni", "16c", 0, 0, 0], ["Ga", "8b", 0.375, 0.375, 0.375], ["O", "32e", 0.2431, 0.2431, 0.2431]], "relaxed_in": "r²SCAN", "starting_structure": "a calculated one from the Open Quantum Materials Database", "slab": {"atoms": 42, "thickness_A": 12.3, "surface_cell": {"a": 5.79, "b": 5.79, "gamma": 90.0}}}, "ground_state": {"method": "r²SCAN", "program": "dft", "energy_above_hull_meV_per_atom": 15, "magnetic_order": "ferromagnetic"}, "notes_on_the_results": {"notes": ["Relaxing forms new Ga–O bonds of 1.99 Å in place of severed ones.", "It moves Ga atoms by up to 1.2 Å, so the values are of a face that has rearranged, and may no longer end as it was cut.", "In r²SCAN+U (U = 2.4 eV on Ni) the crystal is a metal. Here it's relaxed and cut without the U, which our slabs keep only for closed shells, or for magnets with a clear gap. The slab's d or f electrons may still have settled in other orbitals than the crystal's, which isn't checked directly.", "Another cut of this face gives 1.29 J/m², as the mean of its two sides.", "Another cut of this face gives 1.27 J/m².", "The remaining notes are on the crystal's structure and ground state.", "Learned potentials relaxed some other structures of this formula and put them higher, and DFT didn't calculate them, so one may still be lower."]}, "run_times": {"this_property": ["The learned potential PET-OMat, first guess at the structure, which DFT may not use (14 atoms): 9 s on 4 vCPUs (AMD EPYC).", "The learned potential PET-OMat, screening and relaxations of candidate slabs, 4 runs: from 78 s (at most 96 atoms, 1 face) to 3.7 min (at most 134 atoms, 2 faces) on 16 vCPUs, summing to 11 min.", "r²SCAN relaxation in a fixed cell, 5 runs (spin-polarised, cell with vacuum): from 75 s (42 atoms, 49 k-points, 6 steps) to 4.9 min (84 atoms, 25 k-points, 7 steps) on 16 vCPUs, summing to 17 min.", "r²SCAN single point, 9 runs (spin-polarised): from 64 s (14 atoms, 1,400 k-points) to 6.5 min (84 atoms, 60 k-points, cell with vacuum) on 16 vCPUs, summing to 34 min.", "r²SCAN single point (14 atoms, 1,600 k-points, spin-polarised): 2.0 min on 4 vCPUs (Intel Xeon 6975P-C).", "r²SCAN single point (56 atoms, 70 k-points, spin-polarised, cell with vacuum): 7 s on one H100 GPU.", "r²SCAN single point, 2 runs (spin-polarised): 1.8 min (14 atoms, 1,610 k-points) and 3.6 min (56 atoms, 70 k-points, cell with vacuum) on 16 vCPUs (AMD EPYC).", "r²SCAN relaxation in a fixed cell, 2 runs (56 atoms, 35 k-points, spin-polarised, cell with vacuum): 2.5 min (6 steps) and 3.7 min (9 steps) on 16 vCPUs.", "Together these used 20 vCPU-hours and 7 s of an H100.", "These runs were for 7 cuts of its faces together."]}}